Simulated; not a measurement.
{"formula": "AuCrGeSe3", "space_group": "Cmcm", "property": "Bader charges", "method": {"name": "r²SCAN, with Bader's analysis of the density", "program": "our DFT code", "known_error": "In our tests on over 100 crystals, our DFT code's and VASP's mean charges of an element differed by 0.01 e in the median, and by about 0.3 e at most, in perchlorates, where our DFT code's match a calculation with all the electrons."}, "notes": ["Sites are numbered by element in the order of the structure's list, and are given only where an element's atoms differ by 0.05 e or more.", "A Bader charge is not an oxidation state: in a salt it's usually smaller, and in an alloy it also counts how the atoms share the space.", "Our own script averages the atoms' charges, and gives any maximum of the density on a bond between two like atoms of a non-metal or metalloid to those atoms.", "The values leave out spin–orbit coupling.", "The remaining notes are on the crystal's structure and ground state.", "r²SCAN can choose the wrong magnetic order, or give one to a crystal that really has none."], "caution": "The crystal's structure or ground state is in some doubt; see the notes after the results.", "values": {"mean_charges_e": {"Au": -0.05, "Cr": 1.27, "Ge": 0.77, "Se": -0.66}, "charges_of_unlike_sites_e": {"Se1": -0.72, "Se2": -0.63}, "mean_basin_volumes_Å3": {"Au": 24.1, "Cr": 11.1, "Ge": 16.9, "Se": 25.8}}, "structure": {"cell": {"a": 3.75, "b": 13.601, "c": 10.141}, "sites": [["Au", "4c", 0, 0.3287, 0.25], ["Cr", "4a", 0, 0, 0], ["Ge", "4c", 0, 0.6811, 0.25], ["Se", "4c", 0, 0.0467, 0.25], ["Se", "8f", 0, 0.3736, 0.0152]], "relaxed_in": "r²SCAN", "starting_structure": "a calculated one from the Open Quantum Materials Database"}, "ground_state": {"method": "r²SCAN", "program": "our DFT code", "energy_above_hull_meV_per_atom": 81, "magnetic_order": "antiferromagnetic"}, "notes_on_the_results": {"notes": ["The remaining notes are on the crystal's structure and ground state.", "Without a U, the gap in r²SCAN of a compound with moments on an open d shell can be several times too narrow."]}, "run_times": {"this_property": ["Our DFT code, r²SCAN single point with Bader charges (24 atoms, 216 k-points, spin-polarised): 69 s on 16 vCPUs (AMD EPYC)."]}}